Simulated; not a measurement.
{"formula": "Ti3Pd4Zn4", "space_group": "Immm", "property": "plasma frequency and Fermi velocity", "method": {"name": "r²SCAN", "program": "The DFT code and BoltzTraP2 26.3.1", "known_error": "In our tests on 28 metals, its plasma frequencies missed the measured ones by 13% in the median and were mostly too high, most of all in the magnets Fe and FeSn, at 1.7 and 2.6 times the measured."}, "notes": ["BoltzTraP2 interpolated the bands from 506 irreducible k-points. The sums over the Fermi surface are at 300 K, without spin–orbit coupling. The plasma frequency is Drude's, unscreened. All electrons are taken to have one mean free path λ, which isn't calculated. Correlations that make electrons heavier are left out.", "These are the figures of the magnetic order that is given, and can change much with that order."], "caution": "The crystal's structure or ground state is in some doubt; see the notes after the results.", "structure": {"cell": {"a": 3.191, "b": 3.302, "c": 30.856}, "sites": [["Ti", "2a", 0, 0, 0], ["Ti", "4i", 0, 0, 0.3625], ["Pd", "4i", 0, 0, 0.1829], ["Pd", "4i", 0, 0, 0.4532], ["Zn", "4i", 0, 0, 0.0907], ["Zn", "4i", 0, 0, 0.2717]], "relaxed_in": "r²SCAN", "starting_structure": "a calculated one from the Alexandria database"}, "values": {"plasma_frequency_eV": 2.93, "rms_fermi_velocity_1e5_m_per_s": 4.89, "resistivity_times_mean_free_path_1e-16_ohm_m2": 30.7, "lowest_plasma_frequency_eV": 0.83, "highest_plasma_frequency_eV": 3.62, "resistivity_times_mean_free_path_along_best_axis_1e-16_ohm_m2": 21.2, "resistivity_times_mean_free_path_along_worst_axis_1e-16_ohm_m2": 224}, "ground_state": {"method": "r²SCAN", "program": "dft", "energy_above_hull_meV_per_atom": 38, "magnetic_order": "antiferromagnetic"}, "notes_on_the_results": {"notes": ["The plasma frequency is 3.62 eV along a, 3.46 along b and 0.83 along c, with a root mean square of 2.93. On their own k-mesh, these sums have 0.20 states per eV and atom at the Fermi level.", "The resistivity times λ is 21.2 × 10⁻¹⁶ Ω m² along b, 21.7 along a and 224 along c, with a harmonic mean of 30.7.", "The remaining notes are on the crystal's structure and ground state.", "DFT often gives a metal weak moments that the real one lacks, so this one's may not be real."]}, "run_times": {"this_property": ["r²SCAN single point with band energies, 6 runs (22 atoms, 324 k-points, spin-polarised): from 63 s (bands at 88 k-points) to 2.7 min (bands at 320 k-points) on 16 vCPUs (AMD EPYC), summing to 12 min.", "BoltzTraP2, band interpolation and Boltzmann transport, 3 runs (22 atoms): from 6 s (24 bands, 88 irreducible k-points) to 11 s (26 bands, 506 irreducible k-points) on 4 vCPUs, summing to 26 s.", "Together these used 3.3 vCPU-hours."]}}